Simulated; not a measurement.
{"what": "The passage of one Zn atom through monolayer 1H-WS₂ with no defect.", "series": ["Metals through monolayer 1H-WS₂ with no defect (the metal changes)", "Zn through openings in monolayer 1H-WS₂ (the opening changes)", "Zn through sheets with no defect (the sheet changes)"], "method": "Plane-wave PAW DFT in our DFT code, with a smooth cutoff about 360 eV, Gaussian smearing of 0.01 eV, a dipole correction and a search for lower electronic states at each minimum and top. Structures, and every value that names no other method, are from r²SCAN+rVV10 on Γ alone, at its own lattice constant. The values of HSE06+rVV10, rev-vdW-DF2, RPBE are single points at those structures, and not their own minima or saddles. HSE06's rVV10 has our DFT code's own fitted damping. RPBE has no dispersion. Each value under energies includes the change that r²SCAN+rVV10 gave on a Γ-centred 3×3 k-mesh. The periodic cell is neutral, with one guest, and the sheet free-standing, with no substrate, metal film or field. Energies are static, with no zero-point or thermal terms, and with collinear spin and no spin–orbit coupling.", "search": "The learned potential PET-MAD-S 1.6 proposed the structures: it dropped the atom on up to ten spots of each face (or of one, where they're alike) and put it at 16 random places in the sheet, all within 2.4 Å of the cell's middle, and relaxed 8 ways through, of which 3 had their minima relaxed in DFT. The minima and tops given here were then relaxed in r²SCAN+rVV10, with every atom free and the cell fixed, the tops by a climbing elastic band. The atom was also dropped on any of the usual sites that those lacked in r²SCAN+rVV10 itself. The path is the lowest over all those hops, which may be joined through copies by symmetry. Hops that looked far lower than the highest weren't climbed. No path was tried on which the atom stays behind in place of one of the sheet's, so a lower route may exist.", "lab_check": "The barriers are unchecked, as we found no measured one for a metal's passage through a known opening. Against related measurements, mostly on supported sheets or bulk crystals, r²SCAN+rVV10 missed two of our marks. Taking a top under the free atom's energy plus 0.3 eV as passable, it gave 4 of 5 reported outcomes (3 of them inferred with DFT's help), but not the only one that was blocked, Au at bilayer silica. For K on graphene it gave a binding 46% (0.46 eV) stronger, and a height just over 7% lower, than those on graphite, against marks of 25% and 7%. It met our marks on 6 bond lengths in graphene's holes (1.2% off on average; 4 are EXAFS fits of N-doped carbon powders) and on adatoms' sites and magnetism (5 of 6 right, but not Co's site).", "known_errors": "The search can miss a lower path or minimum. A second one, with other random starts and twice the effort, moved 5 of 58 random cases' barriers by over 0.1 eV: one down by 0.4 eV (53%), and four up by 8 to 14%. Another learned potential led DFT to a barrier over 0.1 eV lower in 2 of 27 (by 4 to 5%), and to such a deeper minimum in 1 of 28 (by 7% of its binding). Cells about twice as large moved 10 barriers by 0.05 eV on average (1.5% of their mean, but 45% of the smallest), and their binding energies by up to 7%, though the cases that depend most on the k-mesh weren't among them. In 4 cases VASP, on the same structures, differed by up to 0.02 eV in the barrier (at most 8%) and up to 0.13 eV in the binding energy (29% of that one).", "definitions": "A minimum counts if the guest has pulled none of the sheet's atoms from its place, or else only where no other was found. A landing is the lowest such one that an atom dropped from that side relaxed into, which can lie within the sheet, or at which the proposed paths stopped at over 2.1 Å from the middle on that side, if the way from there has the same top. A barrier is the path's top over that landing, so it leaves out the energy to get away again afterwards. The binding energy is the free atom's and the empty sheet's, less that of the deepest minimum that counts, which needn't lie on the path. A height is over the sheet's middle plane, as that lies about the atom. The solid metal is hcp Zn.", "empty_sheet": {"cell": "W27S54", "unstrained_lattice_constant_A": 3.17, "faces_are_alike": true, "widest_straight_channel_radius_to_the_nuclei_A": 1.83, "cell_moment_muB": {"r²SCAN+rVV10": 0.0, "HSE06+rVV10": 0.0, "rev-vdW-DF2": 0.0, "RPBE": 0.0}, "highest_filled_and_lowest_empty_level_from_the_upper_vacuum_eV": {"r²SCAN+rVV10": [-5.95, -3.98], "HSE06+rVV10": [-6.19, -3.83]}}, "free_atom_moment_muB": {"r²SCAN+rVV10": 0.0, "HSE06+rVV10": 0.0, "rev-vdW-DF2": 0.0, "RPBE": 0.0}, "energies": {"barrier_from_above_eV": {"r²SCAN+rVV10": 6.22, "HSE06+rVV10": 6.33, "rev-vdW-DF2": 6.76, "RPBE": 7.26}, "binding_energy_eV": {"r²SCAN+rVV10": 0.17, "HSE06+rVV10": 0.19, "rev-vdW-DF2": 0.14, "RPBE": -0.13}, "top_over_the_free_atom_eV": {"r²SCAN+rVV10": 6.05, "HSE06+rVV10": 6.14, "rev-vdW-DF2": 6.61, "RPBE": 7.38}, "deepest_minimum_over_the_solid_metal_eV": {"r²SCAN+rVV10": 1.52}, "top_over_the_solid_metal_eV": {"r²SCAN+rVV10": 7.74}}, "agreement": {"barrier_from_above": "The 4 functionals span 1.04 eV (17% of r²SCAN+rVV10's value), and agree on the sign.", "binding_energy": "The 4 functionals span 0.32 eV (188% of r²SCAN+rVV10's value), and differ in sign.", "top_over_the_free_atom": "The 4 functionals span 1.33 eV (22% of r²SCAN+rVV10's value), and agree on the sign."}, "rates": {"about": "log₁₀ of the passages a second of an atom at the upper landing, by Arrhenius's law with an assumed, and not calculated, attempt frequency of 10¹³ per second. It leaves out getting away on the far side, and the atom's leaving by easier ways.", "at_100_C": {"r²SCAN+rVV10": -71.0, "HSE06+rVV10": -72.5, "rev-vdW-DF2": -78.3, "RPBE": -85.1, "spread_in_decades": 14.0}, "at_400_C": {"r²SCAN+rVV10": -33.6, "HSE06+rVV10": -34.4, "rev-vdW-DF2": -37.6, "RPBE": -41.4, "spread_in_decades": 7.8}}, "landing_from_above": {"height_A": 4.42, "nearest_neighbours_A": {"S": [3.4, 3.4, 3.4]}, "guest_hirshfeld_moment_muB": 0.0, "guest_bader_charge_e": 0.06, "largest_move_of_a_sheet_atom_A": 0.01, "cell_moment_muB": {"r²SCAN+rVV10": 0.0, "HSE06+rVV10": 0.0, "rev-vdW-DF2": 0.0, "RPBE": 0.0}, "highest_filled_and_lowest_empty_level_from_the_upper_vacuum_eV": {"r²SCAN+rVV10": [-5.81, -4.0], "HSE06+rVV10": [-5.95, -3.83]}}, "top_of_the_path": {"height_A": -0.43, "nearest_neighbours_A": {"S": [2.17, 2.29, 2.33], "W": [2.42, 2.46, 2.73]}, "guest_hirshfeld_moment_muB": 0.0, "guest_bader_charge_e": 0.57, "sheet_bonds_opened": ["S–W from 2.41 to 3.62 Å", "S–W from 2.41 to 4.20 Å"], "sheet_bonds_made": ["S–W from 3.98 to 2.55 Å", "S–W from 3.98 to 2.56 Å"], "largest_move_of_a_sheet_atom_A": 1.43, "cell_moment_muB": {"r²SCAN+rVV10": 0.0, "HSE06+rVV10": 0.0, "rev-vdW-DF2": 0.0, "RPBE": 0.0}, "highest_filled_and_lowest_empty_level_from_the_upper_vacuum_eV": {"r²SCAN+rVV10": [-5.21, -4.79], "HSE06+rVV10": [-5.4, -4.68]}, "energy_of_bending_the_sheet_alone_eV": 7.57}, "path": {"about": "From above to below, in r²SCAN+rVV10, without the finer mesh. Energies count from the landing from above, and the images' include the smearing's entropy.", "steps": [{"minimum_eV": 0.0, "height_A": 4.42, "nearest_neighbours_A": {"S": [3.4, 3.4, 3.4]}}, {"hop": "climbed", "top_eV": 6.17, "images_height_A": [4.49, 3.84, 2.02, 0.78, -0.43, -1.46, -2.33, -4.09, -4.49], "images_eV": [0.01, 0.09, 2.86, 5.94, 6.17, 4.74, 2.5, 0.02, 0.01], "images_cell_moment_muB": [0, 0, 0, 0, 0, 0, 0, 0, 0]}, {"minimum_eV": 0.0, "height_A": -4.42, "nearest_neighbours_A": {"S": [3.4, 3.4, 3.4]}}], "higher_paths_tops_eV": [6.45, 6.5]}, "structures": {"about": "Cartesian positions in Å, from r²SCAN+rVV10, of the guest and of 24 of the sheet's atoms about its way.", "cell": [[14.265, 8.236, 0.0], [-14.265, 8.236, 0.0], [0.0, 0.0, 17.0]], "empty": ["W 4.76 -0.92 0.00", "W 3.17 1.83 0.00", "S 4.76 0.92 1.56", "S 4.76 0.92 -1.56", "W 0.00 1.83 0.00", "S 1.59 0.92 1.56", "S 1.59 0.92 -1.56", "S 0.00 3.66 1.56", "S -1.58 -4.58 1.56", "S -1.59 -4.58 -1.56", "W 0.00 -3.66 0.00", "S 1.58 -4.58 1.56", "S 1.58 -4.58 -1.56", "W -1.58 -0.92 0.00", "S 0.00 -1.83 1.56", "S 0.00 -1.83 -1.56", "W 3.17 -3.66 0.00", "W 1.59 -0.92 0.00", "S 3.17 -1.83 1.56", "S 3.17 -1.83 -1.56", "S -3.17 -1.83 1.56", "S -3.17 -1.83 -1.56", "S -1.58 0.92 1.56", "S -1.58 0.92 -1.56"], "landing_from_above": ["Zn 1.58 -0.91 4.43", "W 4.76 -0.91 0.00", "W 3.17 1.83 0.00", "S 4.76 0.92 1.56", "S 4.76 0.92 -1.56", "W 0.00 1.83 0.00", "S 1.59 0.92 1.57", "S 1.59 0.91 -1.56", "S 0.00 3.66 1.56", "S -1.58 -4.58 1.56", "S -1.58 -4.58 -1.56", "W 0.00 -3.66 0.00", "S 1.58 -4.58 1.56", "S 1.59 -4.58 -1.56", "W -1.59 -0.91 0.00", "S 0.00 -1.83 1.57", "S 0.00 -1.83 -1.56", "W 3.17 -3.66 0.00", "W 1.59 -0.92 0.01", "S 3.17 -1.83 1.57", "S 3.17 -1.83 -1.56", "S -3.17 -1.83 1.56", "S -3.17 -1.83 -1.56", "S -1.59 0.92 1.56", "S -1.59 0.92 -1.56"], "top_of_the_path": ["Zn 1.29 -1.92 -0.51", "W 5.02 -1.16 0.05", "W 3.12 2.34 0.07", "S 4.61 0.85 1.56", "S 4.60 0.86 -1.41", "W 0.00 1.92 0.01", "S 1.59 1.21 1.66", "S 1.65 1.20 -1.57", "S -0.02 3.74 1.57", "S -1.68 -4.65 1.55", "S -1.76 -4.74 -1.65", "W -0.18 -3.86 -0.12", "S 1.52 -4.61 1.48", "S 1.56 -4.67 -1.62", "W -1.67 -0.97 -0.13", "S -0.06 -1.96 1.39", "S -0.37 -2.08 -1.90", "W 3.21 -3.79 -0.03", "W 2.75 -0.08 0.09", "S 3.27 -1.95 1.58", "S 3.31 -1.89 -1.57", "S -3.16 -1.88 1.51", "S -3.29 -1.90 -1.61", "S -1.54 0.82 1.50", "S -1.54 0.90 -1.60"]}, "run_times": ["relaxation with r²SCAN+rVV10 in our DFT code (3 atoms): 5 s on 8 vCPUs (AMD EPYC).", "starting structures, relaxed by the learned potential PET-MAD-S 1.6 (81 atoms): 47 s on 4 vCPUs (AMD EPYC).", "r²SCAN+rVV10 relaxations in our DFT code, with searches for lower electronic states, 6 runs (81 to 82 atoms): 54 to 165 s each on 16 vCPUs (AMD EPYC).", "a search for resting places and paths, by the learned potential PET-MAD-S 1.6 (82 atoms): 712 s on 8 vCPUs (Intel Xeon).", "r²SCAN+rVV10 climbing elastic band in our DFT code, with a search for lower electronic states at its top, 3 runs (82 atoms): 530 to 689 s each on 16 vCPUs (AMD EPYC).", "single points in our DFT code, with searches for lower electronic states, by r²SCAN+rVV10, rev-vdW-DF2, RPBE, 4 runs (1 to 82 atoms): 23 to 630 s each on 16 vCPUs (AMD EPYC).", "HSE06+rVV10 single point in our DFT code, started from r²SCAN+rVV10's, with searches for lower electronic states, 4 runs (1 to 82 atoms): 18 to 48 s each on one H200.", "single points in our DFT code, with searches for lower electronic states, by r²SCAN+rVV10 (81 atoms): 212 s on 16 vCPUs (AMD EPYC).", "r²SCAN+rVV10 relaxation of the solid metal in our DFT code (2 atoms): 17 s on 8 vCPUs (AMD EPYC)."]}